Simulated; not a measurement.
{"formula": "CsAgAcBr5", "space_group": "C2/c", "property": "relaxed structure and formation energy", "method": {"name": "r²SCAN+rVV10", "program": "dft", "known_error": "On compounds with a large volume per atom in our tests, it missed measured formation enthalpies by 0.06 eV per atom and volumes by 1.7% on average."}, "notes": ["The values with spin–orbit coupling rest on a further run, with no atom moved. All the others leave it out.", "The hull is built from a list of measured and predicted phases of these elements, in the same method. Most of those were relaxed by a learned potential and then loosely by DFT, which in a few left the potential's cell as it was.", "In our tests the cohesive energies of 22 transition metals missed by 0.4 eV per atom on average, and a compound carries its elements' errors in proportion.", "A label such as Br1 counts that element's sites, in the structure's order.", "The formation energy is relative to bcc Cs, fcc Ag, fcc Ac and solid Br₂.", "Our list of phases has no other structure of this formula, so none was compared.", "Actinium has no stable isotope, so this crystal is radioactive.", "r²SCAN+rVV10 puts Cu's and Ag's filled d levels too high, so such a compound's gap is typically 1 to 2 eV too narrow, and can close."], "structure": {"cell": {"a": 9.436, "b": 13.119, "c": 10.841, "beta": 108.14}, "sites": [["Cs", "4e", 0, 0.3693, 0.25], ["Ag", "4e", 0, 0.6766, 0.25], ["Ac", "4a", 0, 0, 0], ["Br", "4e", 0, 0.1002, 0.25], ["Br", "8f", 0.1246, 0.2041, 0.6104], ["Br", "8f", 0.1834, 0.4241, 0.9583]], "relaxed_in": "r²SCAN+rVV10", "before_relaxation": {"source": "a calculated one from the Alexandria database", "space_group": "C2/c", "cell": {"a": 9.881, "b": 13.664, "c": 11.376, "beta": 111.75}, "sites": [["Cs", "4e", 0, 0.3494, 0.25], ["Ag", "4e", 0, 0.6875, 0.25], ["Ac", "4a", 0, 0, 0], ["Br", "4e", 0, 0.0818, 0.25], ["Br", "8f", 0.1068, 0.2028, 0.6037], ["Br", "8f", 0.1857, 0.436, 0.9308]]}}, "values": {"formation_energy_eV_per_atom": -1.722, "energy_above_hull_meV_per_atom": 112, "cohesive_energy_eV_per_atom": 3.62, "band_gap_eV": 3.61, "gap_is_direct": true, "least_direct_gap_eV": 3.61, "density_g_per_cm3": 4.52, "volume_Å3_per_atom": 39.85, "magnetic_order": "none", "formation_energy_with_spin_orbit_eV_per_atom": -1.717, "band_gap_with_spin_orbit_eV": 3.57, "least_direct_gap_with_spin_orbit_eV": 3.57, "dimensions_of_bonding": 3, "is_polar": false, "nearest_neighbours_Å": {"Ag–Br": 2.69, "Ac–Br": 3.01, "Cs–Br": 3.52}, "neighbours": {"Cs": "9 Br (5 at 3.52 to 3.61 and 4 at 4.11 to 4.30 Å) and 1 Ag at 4.03 Å", "Ag": "4 Br (2 at 2.69 and 2 at 2.72 Å) [AgBr₄ tetrahedron, angles 95 to 122°]", "Ac": "6 Br (2 at 3.01, 2 at 3.02 and 2 at 3.05 Å) [AcBr₆ octahedron, angles 82 to 98°]", "Br1": "2 Ac at 3.01 Å (128° apart) and 1 Cs at 3.53 Å", "Br2": "1 Ag at 2.69 Å, 1 Ac at 3.02 Å and 2 Cs at 3.52 and 4.30 Å", "Br3": "1 Ag at 2.72 Å, 1 Ac at 3.05 Å and 2 Cs at 3.61 and 4.11 Å"}, "lowest_mixture_of_other_formulas": [{"formula": "Cs2AcBr5", "space_group": "Pnma", "share_of_atoms": 0.5, "formation_energy_eV_per_atom": -2.255, "structure_is_by_analogy": true}, {"formula": "AcBr3", "space_group": "P6_3/m", "share_of_atoms": 0.25, "formation_energy_eV_per_atom": -2.394, "structure_is_from": "the Materials Project"}, {"formula": "AgBr", "space_group": "Fm-3m", "share_of_atoms": 0.25, "formation_energy_eV_per_atom": -0.436, "structure_is_from": "the Materials Project"}], "energy_above_that_mixture_meV_per_atom": 112}, "notes_on_the_results": {"notes": ["DFT reaches this structure both by itself and after a learned potential has taken the relaxation's first steps. No distortion of lower symmetry was looked for, except any that an order of spins or orbitals brings, so the crystal may be unstable against one.", "Through its 4 Br, Ag shares corners with 4 Ac. Through its 6 Br, Ac shares corners with 4 Ag and 2 Ac (Ac–Br–Ac 128°). That count leaves out Cs.", "No moments survive from a start with parallel spins.", "The band gap is direct, at Γ."]}, "run_times": {"relaxation_and_ground_state": ["The learned potential PET-MAD, first guess at the structure, which DFT may not use (16 atoms): 18 s on 4 vCPUs (Intel Xeon).", "r²SCAN+rVV10 single point, 2 runs (16 atoms, spin-polarised): 52 s (18 k-points) and 79 s (16 k-points) on 16 vCPUs (Intel Xeon).", "r²SCAN+rVV10 single point (16 atoms, 12 k-points): 49 s on 4 vCPUs (Intel Xeon).", "r²SCAN+rVV10 relaxation, 3 runs (16 atoms): from 40 s (63 k-points, 2 steps) to 3.2 min (18 k-points, 17 steps) on 16 vCPUs (Intel Xeon), summing to 6.1 min.", "r²SCAN+rVV10 single point with band energies (16 atoms, 18 k-points, bands at 52 k-points): 34 s on 16 vCPUs (Intel Xeon).", "r²SCAN+rVV10 single point with band energies (16 atoms, 18 k-points, bands at 5 k-points): 54 s on 4 vCPUs (Intel Xeon).", "r²SCAN+rVV10+SOC single point with band energies (16 atoms, 12 k-points, bands at 11 k-points): 92 s on 16 vCPUs (Intel Xeon).", "Together these used 2.9 vCPU-hours."]}}